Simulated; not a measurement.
{"formula": "CoIrZn6", "space_group": "Pmm2", "property": "magnetic ground state among collinear orders", "method": {"name": "r²SCAN", "program": "dft", "known_error": "On metals of V to Ni other than oxides and halides in our tests, it told rightly whether a magnet has a net moment or is an antiferromagnet in 82 of 96, made strong magnets' net moments 14% too large on average, and gave moments to 13 of 22 that have no magnetic order. Its competing phases and elements may have used any of our builds. Put on one zero, their energies agreed within 0.13 meV per atom in nine of ten, but about one magnetic run in fifty ended in another state."}, "notes": ["The moments are spins alone, and a site's is that within a sphere whose radius is about 0.4 of its atom's shortest bond.", "The values with spin–orbit coupling rest on a further run, with no atom moved and the spins started along c. All the others leave it out.", "r²SCAN puts the magnetic metals Cr, Fe and Co too low in energy beside many of their compounds, so one that has been made can seem unstable, most of all where that element is among its competing phases.", "Plain r²SCAN's moments in the antiferromagnetic metals that we tested were about right where the measured ones are large, but 1 to 2 μB too high where those are about 2 μB or less. Plain r²SCAN also gives moments, small or large, to many metals that have no magnetic order."], "caution": "Some of these results are doubtful; see the notes after them.", "values": {"magnetic_order": "antiferromagnetic", "kind_of_order_is_decided_in_this_method": true, "net_moment_μB_per_formula_unit": 0.0, "site_moments_μB": {"Co": [1.38, -1.38]}, "with_spin_orbit": {"sizes_of_spin_moments_μB": {"Co": 1.38}}, "without_it_on_the_same_k_points": {"sizes_of_spin_moments_μB": {"Co": 1.38}}, "list_of_orders": [{"order": "the ground state's order (spins opposed in all of the Co–Co pairs at 4.24 Å, all at 4.78 Å and none at 5.20 Å)", "energy_meV_per_magnetic_atom": -29}, {"order": "spins opposed in none of the Co–Co pairs at 4.24 Å, all at 4.78 Å and all at 5.20 Å", "energy_meV_per_magnetic_atom": -19.7}, {"order": "spins opposed in all of the Co–Co pairs at 4.24 Å, all at 4.78 Å and all at 5.20 Å", "energy_meV_per_magnetic_atom": -7.5}, {"order": "spins opposed in all of the Co–Co pairs at 4.24 Å, none at 4.78 Å and all at 5.20 Å", "energy_meV_per_magnetic_atom": -4.6}, {"order": "parallel spins", "energy_meV_per_magnetic_atom": 0}]}, "structure": {"cell": {"a": 4.252, "b": 5.218, "c": 4.765}, "sites": [["Co", "1a", 0, 0, 0], ["Ir", "1d", 0.5, 0.5, 0.3219], ["Zn", "1b", 0, 0.5, 0.0049], ["Zn", "1c", 0.5, 0, 0.2922], ["Zn", "2g", 0, 0.2421, 0.4995], ["Zn", "2h", 0.5, 0.2504, 0.8173]], "relaxed_in": "r²SCAN", "starting_structure": "a calculated one from the Open Quantum Materials Database"}, "ground_state": {"method": "r²SCAN", "program": "dft", "energy_above_hull_meV_per_atom": 66}, "notes_on_the_results": {"notes": ["By their coarse meshes of k-points, the list's energies can be several meV off.", "In a separate calculation of its elastic constants at 0 K, a strain lowered the structure's energy, so it came out mechanically unstable. These values are for it undistorted.", "Spins are opposed in all of the Co–Co pairs at 4.25 Å and in all at 4.77 Å. The spins form alternating (101) layers, 3.2 Å apart.", "This is the lowest state found from nine collinear starts. The list's distances and energies, per Co, are from rougher runs with fewer k-points, on the structure relaxed from parallel spins. With the two compared states relaxed and with the full k-points, this state lies 33 meV per Co below parallel spins. The list leaves out further states, from −4.3 up."]}}